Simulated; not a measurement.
{"series": "Capture at the levels of Ga_As–Ga_As in zinc-blende GaAs", "what_changes": "the charge", "about": "These values are gathered from the members' own records, and the series may have further members that aren't given here. A pair of members is compared in the methods that have both. The methods disagree on it if two put it in opposite orders, each by more than any stated margin, and it's otherwise too close to tell if one is within that margin. Signs are counted likewise. A percentage is null where the mean size is within the margin. Agreement between methods doesn't show that they're right.", "quantities": [{"quantity": "the level above the valence band, in eV", "methods_and_checks": ["DFT, in supercells of 120 to 224 sites, with the screened hybrid HSE06, r²SCAN with 1/ε∞ of exact exchange (DD-r²SCAN), the middle-range hybrid HISS and plain r²SCAN. Each has its own band edges and its own curves, along the line between the two charges' minima. A small v is a vacancy. HSE06's levels passed their lab check, missing 55 measured ones, mostly in Si, Ge and GaN, by 0.13 eV on average (10% of the gap), while HISS's and r²SCAN's failed it. HSE06's differences within a host missed by 0.14 eV, nearly their own mean size, its only three in oxides were about 0.4 eV too shallow, and no gate oxide or silicon nitride was checked."], "members": [{"member": "(+2/+1)", "note": "Its own record has further notes. It's outside the gap in DD-r²SCAN and r²SCAN.", "HSE06": 0.09, "DD-r²SCAN": 0.0}, {"member": "(+1/0)", "note": "Its own record has further notes.", "HSE06": 0.17, "HISS": 0.28}, {"member": "(0/-1)", "note": "Its own record has further notes.", "HSE06": 0.34, "DD-r²SCAN": 0.35, "r²SCAN": 0.16}, {"member": "(-1/-2)", "DD-r²SCAN": 0.59, "HISS": 0.69}]}, {"quantity": "the mean of the two charges' relaxation energies, in eV", "methods_and_checks": ["DFT, in supercells of 120 to 224 sites, with the screened hybrid HSE06, r²SCAN with 1/ε∞ of exact exchange (DD-r²SCAN), the middle-range hybrid HISS and plain r²SCAN. Each has its own band edges and its own curves, along the line between the two charges' minima. A small v is a vacancy. These missed their lab check: 20 in HSE06, mostly in GaN, were too large by 0.17 eV on average (53% of their mean), as an offset and not a factor, though changes within a host were good to 28%."], "members": [{"member": "(+2/+1)", "note": "Its own record has further notes. HSE06's and DD-r²SCAN's rest on an extended curve."}, {"member": "(+1/0)", "note": "Its own record has further notes. HSE06's and HISS's rest on an extended curve."}, {"member": "(0/-1)", "note": "Its own record has further notes."}, {"member": "(-1/-2)"}]}, {"quantity": "the classical barrier to capturing an electron, in eV, where the level is in the gap and the curves give one under 2.5", "methods_and_checks": ["DFT, in supercells of 120 to 224 sites, with the screened hybrid HSE06, r²SCAN with 1/ε∞ of exact exchange (DD-r²SCAN), the middle-range hybrid HISS and plain r²SCAN. Each has its own band edges and its own curves, along the line between the two charges' minima. A small v is a vacancy. These missed their lab check: half of 16 in HSE06 were 0.12 to 2.3 eV where the measured activation energy is under 0.09, so a high one doesn't show that the real capture is slow."], "members": [{"member": "(+2/+1)", "note": "Its own record has further notes. HSE06's and HISS's rest on an extended curve."}, {"member": "(+1/0)", "note": "Its own record has further notes. HSE06's, DD-r²SCAN's and HISS's rest on an extended curve."}, {"member": "(0/-1)", "note": "Its own record has further notes. HSE06's is 0.6 to 1.2, by where the extension begins. DD-r²SCAN's, HISS's and r²SCAN's rest on an extended curve. In HSE06 the range of the electron's barrier includes an extension from a point at which two orbitals seem to mix, which tends to be too high."}, {"member": "(-1/-2)", "note": "HISS's rests on an extended curve."}]}, {"quantity": "the classical barrier to capturing a hole, in eV, where the level is in the gap and the curves give one under 2.5", "methods_and_checks": ["DFT, in supercells of 120 to 224 sites, with the screened hybrid HSE06, r²SCAN with 1/ε∞ of exact exchange (DD-r²SCAN), the middle-range hybrid HISS and plain r²SCAN. Each has its own band edges and its own curves, along the line between the two charges' minima. A small v is a vacancy. These missed their lab check: half of 16 in HSE06 were 0.12 to 2.3 eV where the measured activation energy is under 0.09, so a high one doesn't show that the real capture is slow."], "members": [{"member": "(+2/+1)", "note": "Its own record has further notes.", "HSE06": 0.05, "HISS": 0.04}, {"member": "(+1/0)", "note": "Its own record has further notes. HSE06's, DD-r²SCAN's and HISS's rest on an extended curve.", "HSE06": 0.0, "DD-r²SCAN": 0.04, "HISS": 0.0}, {"member": "(0/-1)", "note": "Its own record has further notes. HSE06's, DD-r²SCAN's, HISS's and r²SCAN's rest on an extended curve.", "HSE06": 0.05, "r²SCAN": 0.0}, {"member": "(-1/-2)", "note": "HSE06's is 0.6 to 1.1, by where the extension begins. r²SCAN's rests on an extended curve."}]}]}